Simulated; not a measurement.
{"material": "amorphous SiO₂/largely crystalline HfO₂ with an oxide layer of 75% Sr and 25% Mo", "family": "dipole layers between amorphous silica and largely crystalline hafnia", "design": {"dopant": "Sr", "codopant": "Mo", "share": 25}, "added_cations_1e14_per_cm2": {"Mo": 1.81, "Sr": 5.44}, "method": "Learned potentials made this structure. NEP89 quenched the two films, and PET-MAD relaxed them, and then, with every mass set to 25 u, melted the middle of the stack at 5000 K, held it at 3200 K for 4.5 ps, cooled it to 1400 K in 9 ps and then to 100 K, and relaxed it. r²SCAN at 500 eV (PAW, Γ point, dipole correction) then relaxed it for up to 12 steps, towards 0.12 eV/Å. Atoms tagged 0 stayed where the potentials put them, and those tagged 2 moved as one body. The undoped stacks' and crystalline oxides' values were calculated beforehand in the DFT code, with the same PAW files. A threshold shift is the vacuum step of a blank, which is the same stack with a layer of HfO₂, less this stack's.", "check_against_measurements": "This method missed its check: for six elements, differences between mean shifts were 0.32 V off, where 0.25 was allowed and predicting no change gives 0.44. That supports a large change's direction, and not its size. The other quantities are unchecked. No measured shift was compared for Mo. Measured with Sr alone, in other stacks: the most negative of five caps of unknown dose (Kirsch et al., Applied Physics Letters, 2008), whose shifts were 0.25 to 0.6 V in size (Sivasubramani et al., VLSI Symposium 2007).", "limits": "There is no silicon channel, gate metal or fixed charge, and the layer was put at the interface by hand. The potentials have no explicit long-range electrostatics. PET-MAD's energies favour large dipoles more than r²SCAN's do, so it probably exaggerates differences between layers. The slab's free faces can set its gap. The melt's height is fixed by an assumed volume for each oxide, which the added thickness mostly repeats.", "note": "This is one small glass. Its step scatters from glass to glass by 0.6 to 1.2 V, depending on the layer, so only the mean of many is a prediction. A state's shares are as the DFT code divides it among the atoms, and another division would give other shares.", "zero_of_the_shifts": "The blank only adds HfO₂ to HfO₂, which should shift nothing, yet its vacuum step lies 0.26 ± 0.05 V from that of the stack with no layer, for an unknown cause. So the zero of these shifts is unsure by about that much, and those from the blank were mostly more negative than the measured ones.", "threshold_shift_of_all_cells_V": {"mean": -0.851, "standard_error": 0.081, "cells": 127, "mean_from_the_stack_with_no_layer": -0.588}, "r2SCAN": {"vacuum_step_hafnia_less_silica_eV": 0.275, "slab_gap_eV": 2.076, "highest_filled_state_shares": {"O": 0.95, "Si": 0.04, "Hf": 0.0, "Sr": 0.02, "Mo": 0.0}, "lowest_empty_state_shares": {"O": 0.38, "Si": 0.01, "Hf": 0.02, "Sr": 0.0, "Mo": 0.58}, "threshold_shift_V": -1.241, "largest_force_left_eV_per_angstrom": 0.104, "dopants": {"Mo": {"effective_coordination_number": 4.32, "oxygen_bond_angstrom": 1.83, "share_of_its_oxygens_on_Si": 0.2, "share_of_its_oxygens_on_Hf": 0.7}, "Sr": {"effective_coordination_number": 5.02, "oxygen_bond_angstrom": 2.537, "share_of_its_oxygens_on_Si": 0.76, "share_of_its_oxygens_on_Hf": 0.28}}, "Si_O_Si_bridges": 41, "oxygens_on_one_Si": 14, "O_O_bonds": 0}, "HSE06_on_that_structure": {"vacuum_step_hafnia_less_silica_eV": 0.219, "slab_gap_eV": 3.139}, "structure_from_the_learned_potentials": {"cell_angstrom": [10.5, 10.5, 30.0], "elements": "O Si Si Si O O O Si O O O O O O O Si O O Si Si O O Si O O Si O O Si O Si O Si O Si O O O Si O O O O O Si Si O O O Si O O O O Si O O Si O O O O O Si O Si O Si Si Si O O O O Hf O O O Hf Hf O Hf O Hf Hf O O Hf O O O O Hf O O O O Hf Hf O O O Hf O O Hf O O O O Hf O Hf Hf O O Hf Hf Hf O O O O O O O O O Hf O O Hf Hf Hf Hf O O O O Hf O O O O Sr O O O O O Sr O Sr Sr O O O O Mo Sr O Sr Mo O", "tags": "00010101100101010011101101110001011110000001000010010101011110101100010112121211111222221212111212222222112122211212121121221211112122121122211111111111111111111111", "positions_angstrom": [[7.743, 0.365, 5.803], [9.655, 6.299, 8.422], [7.18, 1.645, 6.678], [5.845, 7.137, 13.738], [1.966, 5.513, 6.005], [2.631, 3.952, 9.935], [10.245, 7.582, 7.637], [2.53, 9.81, 10.55], [0.867, 10.054, 10.941], [6.762, 8.245, 5.609], [7.498, 1.3, 8.256], [0.092, 2.178, 11.073], [8.402, 5.485, 7.771], [8.242, 1.813, 12.327], [0.429, 5.288, 8.344], [9.506, 2.746, 12.205], [3.124, 0.401, 7.03], [3.268, 7.054, 7.768], [8.846, 7.609, 13.923], [2.281, 4.719, 11.331], [5.367, 4.107, 11.491], [9.973, 4.476, 6.052], [4.99, 5.65, 11.327], [5.532, 8.736, 13.543], [5.882, 6.712, 7.596], [9.796, 5.718, 11.402], [7.375, 6.995, 14.347], [7.229, 10.202, 10.338], [1.796, 0.036, 7.9], [5.55, 1.588, 6.479], [4.544, 6.226, 8.354], [3.623, 9.122, 11.469], [3.195, 3.532, 8.446], [9.339, 6.554, 10.008], [1.324, 3.618, 13.947], [10.401, 2.897, 13.579], [9.139, 4.265, 11.628], [1.057, 1.199, 8.794], [6.973, 10.341, 8.805], [4.412, 6.795, 5.469], [4.245, 4.676, 7.972], [9.366, 8.758, 5.618], [4.045, 2.17, 8.555], [3.406, 5.779, 11.814], [7.913, 9.271, 6.198], [8.308, 4.665, 6.374], [7.144, 5.593, 5.57], [2.264, 9.379, 8.945], [2.207, 3.641, 12.548], [2.872, 6.86, 6.19], [5.365, 10.351, 8.447], [4.915, 6.37, 9.882], [7.734, 9.245, 7.847], [4.943, 0.598, 12.893], [6.051, 6.814, 5.984], [2.724, 0.975, 10.696], [7.751, 3.126, 6.348], [6.453, 2.54, 16.374], [5.894, 2.32, 18.942], [2.998, 9.346, 14.004], [9.384, 6.791, 12.529], [1.903, 3.441, 7.434], [9.948, 7.391, 15.072], [0.908, 4.65, 6.911], [0.896, 5.554, 11.266], [4.211, 9.663, 13.048], [0.64, 10.018, 6.928], [0.274, 8.526, 6.437], [4.538, 0.976, 7.597], [1.104, 1.163, 10.425], [1.712, 7.989, 5.8], [7.134, 3.833, 17.068], [9.709, 9.988, 16.087], [2.156, 5.796, 22.709], [9.777, 2.285, 20.405], [10.129, 2.301, 22.503], [0.755, 7.571, 20.762], [2.157, 9.297, 22.712], [4.613, 2.314, 20.429], [4.59, 5.829, 20.385], [8.423, 2.302, 18.885], [9.786, 5.752, 20.397], [0.74, 2.299, 19.031], [3.622, 9.295, 24.11], [6.287, 0.552, 23.008], [7.402, 2.304, 22.71], [4.874, 5.802, 22.526], [6.287, 7.55, 23.008], [0.947, 7.702, 17.137], [4.917, 0.549, 24.482], [1.889, 3.838, 17.09], [7.733, 4.052, 24.526], [9.776, 9.376, 20.423], [5.975, 4.067, 20.853], [8.433, 5.679, 18.829], [7.399, 9.302, 22.713], [3.222, 2.336, 18.665], [3.622, 2.295, 24.11], [8.879, 2.301, 24.09], [10.172, 7.551, 24.457], [7.731, 0.553, 24.525], [10.128, 5.8, 22.503], [3.621, 5.796, 24.108], [4.874, 9.301, 22.526], [0.752, 0.448, 20.843], [1.969, 0.546, 19.163], [2.474, 7.545, 24.526], [8.653, 0.525, 20.614], [2.474, 4.046, 24.526], [4.918, 7.547, 24.483], [1.043, 0.546, 22.991], [8.446, 7.56, 17.17], [1.979, 7.516, 19.136], [1.042, 4.045, 22.988], [3.454, 0.597, 20.546], [2.474, 0.545, 24.531], [7.221, 4.028, 19.146], [8.879, 5.8, 24.09], [1.937, 4.096, 19.249], [3.457, 4.032, 20.605], [10.173, 4.047, 24.458], [6.019, 7.555, 20.853], [10.17, 0.55, 24.458], [4.918, 4.049, 24.484], [3.49, 7.56, 20.626], [4.875, 2.302, 22.527], [5.983, 0.546, 20.8], [6.579, 2.632, 14.777], [4.609, 9.291, 20.358], [3.052, 9.265, 18.861], [2.157, 2.294, 22.712], [7.227, 7.503, 19.089], [1.042, 7.547, 22.988], [8.878, 9.3, 24.09], [7.183, 0.629, 18.995], [7.401, 5.801, 22.711], [8.558, 9.451, 18.63], [8.704, 7.59, 20.488], [7.732, 7.55, 24.525], [6.287, 4.051, 23.009], [10.128, 9.3, 22.503], [2.392, 2.678, 14.851], [0.727, 4.098, 20.889], [8.7, 4.029, 20.682], [7.225, 0.321, 14.274], [6.874, 1.047, 16.891], [4.675, 2.711, 16.434], [4.714, 6.308, 14.505], [3.1, 5.837, 18.85], [5.982, 6.568, 12.2], [9.702, 5.366, 16.574], [1.121, 5.006, 14.67], [2.205, 7.305, 14.856], [9.098, 9.02, 11.115], [0.484, 9.462, 18.754], [0.577, 5.666, 18.847], [2.141, 0.855, 16.939], [6.006, 9.236, 18.875], [2.876, 2.423, 16.671], [4.713, 3.88, 13.957], [5.942, 5.875, 18.896], [6.031, 1.818, 11.163], [9.849, 8.703, 17.175], [8.673, 9.103, 13.387]]}, "structure_after_r2SCAN": {"cell_angstrom": [10.5, 10.5, 30.0], "elements": "O Si Si Si O O O Si O O O O O O O Si O O Si Si O O Si O O Si O O Si O Si O Si O Si O O O Si O O O O O Si Si O O O Si O O O O Si O O Si O O O O O Si O Si O Si Si Si O O O O Hf O O O Hf Hf O Hf O Hf Hf O O Hf O O O O Hf O O O O Hf Hf O O O Hf O O Hf O O O O Hf O Hf Hf O O Hf Hf Hf O O O O O O O O O Hf O O Hf Hf Hf Hf O O O O Hf O O O O Sr O O O O O Sr O Sr Sr O O O O Mo Sr O Sr Mo O", "tags": "00010101100101010011101101110001011110000001000010010101011110101100010112121211111222221212111212222222112122211212121121221211112122121122211111111111111111111111", "positions_angstrom": [[7.743, 0.365, 5.803], [9.655, 6.299, 8.422], [7.18, 1.645, 6.678], [5.689, 7.008, 13.774], [1.966, 5.513, 6.005], [2.566, 3.936, 9.908], [10.245, 7.582, 7.637], [2.499, 9.794, 10.558], [0.84, 10.04, 10.926], [6.762, 8.245, 5.609], [7.498, 1.3, 8.256], [0.029, 2.154, 11.036], [8.402, 5.485, 7.771], [8.148, 1.753, 12.251], [0.429, 5.288, 8.344], [9.391, 2.708, 12.135], [3.124, 0.401, 7.03], [3.268, 7.054, 7.768], [8.654, 7.526, 13.901], [2.174, 4.695, 11.299], [5.198, 4.013, 11.433], [9.973, 4.476, 6.052], [4.886, 5.573, 11.312], [5.376, 8.602, 13.577], [5.882, 6.712, 7.596], [9.689, 5.684, 11.376], [7.224, 6.856, 14.369], [7.196, 10.175, 10.335], [1.796, 0.036, 7.9], [5.55, 1.588, 6.479], [4.544, 6.226, 8.354], [3.579, 9.057, 11.445], [3.195, 3.532, 8.446], [9.291, 6.558, 9.987], [1.154, 3.601, 13.9], [10.242, 2.876, 13.523], [9.031, 4.22, 11.53], [1.057, 1.199, 8.794], [6.973, 10.341, 8.805], [4.412, 6.795, 5.469], [4.245, 4.676, 7.972], [9.366, 8.758, 5.618], [4.045, 2.17, 8.555], [3.301, 5.754, 11.76], [7.913, 9.271, 6.198], [8.308, 4.665, 6.374], [7.144, 5.593, 5.57], [2.264, 9.379, 8.945], [2.067, 3.614, 12.506], [2.872, 6.86, 6.19], [5.365, 10.351, 8.447], [4.895, 6.348, 9.885], [7.734, 9.245, 7.847], [4.829, 0.481, 12.934], [6.051, 6.814, 5.984], [2.695, 0.959, 10.713], [7.751, 3.126, 6.348], [6.197, 2.528, 16.316], [5.613, 2.341, 18.882], [2.819, 9.246, 13.936], [9.228, 6.727, 12.506], [1.903, 3.441, 7.434], [9.771, 7.37, 15.032], [0.908, 4.65, 6.911], [0.791, 5.534, 11.238], [4.095, 9.551, 13.062], [0.64, 10.018, 6.928], [0.274, 8.526, 6.437], [4.538, 0.976, 7.597], [1.077, 1.153, 10.427], [1.712, 7.989, 5.8], [6.854, 3.832, 17.001], [9.429, 10.001, 15.979], [1.815, 5.828, 22.641], [9.484, 2.319, 20.338], [9.788, 2.332, 22.435], [0.433, 7.61, 20.692], [1.816, 9.328, 22.644], [4.318, 2.338, 20.37], [4.298, 5.854, 20.315], [8.152, 2.329, 18.819], [9.487, 5.785, 20.324], [0.468, 2.327, 18.972], [3.282, 9.327, 24.042], [5.946, 0.584, 22.94], [7.061, 2.335, 22.642], [4.533, 5.833, 22.458], [5.946, 7.582, 22.94], [0.7, 7.748, 17.102], [4.576, 0.581, 24.414], [1.653, 3.86, 17.026], [7.392, 4.084, 24.458], [9.474, 9.418, 20.359], [5.666, 4.1, 20.775], [8.158, 5.697, 18.74], [7.058, 9.333, 22.645], [2.959, 2.355, 18.616], [3.281, 2.326, 24.042], [8.538, 2.332, 24.022], [9.83, 7.582, 24.389], [7.39, 0.585, 24.457], [9.787, 5.831, 22.435], [3.28, 5.827, 24.04], [4.533, 9.332, 22.458], [0.439, 0.48, 20.769], [1.687, 0.57, 19.106], [2.133, 7.576, 24.458], [8.34, 0.558, 20.566], [2.134, 4.077, 24.458], [4.577, 7.578, 24.415], [0.702, 0.577, 22.923], [8.207, 7.608, 17.122], [1.7, 7.541, 19.099], [0.701, 4.077, 22.92], [3.151, 0.623, 20.494], [2.133, 0.577, 24.463], [6.932, 4.055, 19.077], [8.538, 5.831, 24.022], [1.653, 4.123, 19.182], [3.151, 4.058, 20.541], [9.832, 4.079, 24.39], [5.707, 7.582, 20.767], [9.829, 0.582, 24.39], [4.577, 4.081, 24.416], [3.182, 7.584, 20.575], [4.534, 2.334, 22.459], [5.669, 0.57, 20.732], [6.353, 2.579, 14.715], [4.319, 9.314, 20.288], [2.784, 9.288, 18.804], [1.816, 2.326, 22.644], [6.934, 7.52, 19.0], [0.701, 7.578, 22.92], [8.537, 9.331, 24.022], [6.901, 0.652, 18.952], [7.06, 5.832, 22.643], [8.308, 9.525, 18.539], [8.396, 7.628, 20.39], [7.391, 7.582, 24.457], [5.946, 4.083, 22.941], [9.786, 9.332, 22.435], [2.166, 2.648, 14.803], [0.416, 4.132, 20.808], [8.393, 4.065, 20.611], [7.09, 0.266, 14.36], [6.626, 1.043, 16.844], [4.434, 2.672, 16.371], [4.544, 6.19, 14.524], [2.827, 5.868, 18.785], [5.866, 6.436, 12.242], [9.49, 5.406, 16.548], [0.942, 5.012, 14.57], [2.002, 7.272, 14.9], [9.066, 9.041, 11.165], [0.206, 9.504, 18.686], [0.306, 5.7, 18.782], [1.888, 0.85, 16.903], [5.74, 9.266, 18.806], [2.633, 2.418, 16.651], [4.468, 3.788, 13.934], [5.66, 5.902, 18.82], [5.907, 1.715, 11.233], [9.602, 8.758, 17.12], [8.414, 9.007, 13.357]]}, "run_times": ["melt and quench of 2 cells with the learned potential PET-MAD, 64 runs (164 atoms): 2,013 to 4,847 s each on 4 vCPUs (AMD EPYC, Intel Xeon).", "r²SCAN relaxation, 128 runs (164 atoms): 104 to 1,006 s each on 16 vCPUs (AMD EPYC, Intel Xeon).", "HSE06 single point, 4 runs (164 atoms): 482 to 941 s each on 16 vCPUs (AMD EPYC, Intel Xeon)."]}